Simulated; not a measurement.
{"material": "AlN with Ca on 4.17% of the cation sites and Hf on 4.17% of the cation sites, stress-free", "series": ["AlN with 2 X on cation sites and 2 Hf on cation sites, in a cell of 48 formula units, stress-free: the element X changes", "AlN with 2 Ca on cation sites and 2 X on cation sites, in a cell of 48 formula units, stress-free: the element X changes", "Wurtzites with 2 Ca on cation sites and 2 Hf on cation sites, in a cell of 48 formula units, stress-free: the host changes", "AlN with n Ca on cation sites and n Hf on cation sites, in a cell of 48 formula units, stress-free: the number n changes"], "method": "Plane-wave PAW DFT in our DFT code, with static nuclei, in a neutral periodic cell of 48 formula units, Al44Ca2Hf2N48. Structures were searched with the learned potential PET-MAD, which also proposed the steps, and relaxed on r²SCAN+rVV10's forces at the k-point (¼, ¼, ¼). Values in r²SCAN, PBEsol and LDA are each relaxed again in that functional, on its own lattice, and HSE06's are single points on the r²SCAN+rVV10 structures. Energies, gaps and charges are taken on four k-points that include Γ, after a search for lower electronic states, which also tries spin in the main method, and in the others if the gap is narrow. A gap is between the last filled and the first empty level there, a defect's included. The smooth cutoff is centred at 570 eV, or 510 eV in HSE06. The cell's size and c/a are free, and it keeps its hexagonal shape. The cations are in one fixed quasi-random arrangement. Coordinations are Hoppe's effective ones, with their weighted bond lengths. The dopants' and vacancies' sites aren't searched again in the reversed state, so it can differ in energy. Uniform reversal is a climbing elastic band on which the columns of atoms along c are held in step. The atoms are otherwise free. A barrier is its top over the starting state. That top wasn't tested for a second unstable direction, so a lower way may lie beside it. The polarisation is half the charge that a reversal moves along c, by Berry phases. Those phases, and the images' and the reversed state's energies, are at (¼, ¼, ¼). The steepest slope is the field along c at which the band's own path would run downhill throughout. Nothing is relaxed in a field, so it only estimates the intrinsic coercive field. Real films switch by nuclei and moving walls, at lower fields. The free path holds no atoms, and its barrier depends on the cell's size. It was searched with PET-MAD, on which its way between the saddles rests. The other methods have only the saddle that is highest in the main one.", "known_errors": ["The checks against measurements give mean differences, for r²SCAN+rVV10 unless another method is named. Our marks were set beforehand. A value's is in brackets, and changes between compositions or stresses have to be within 50% of their size, with 80% going the right way.", "The polarisation, against the remanent one of AlScN, AlBN, AlYN, AlGdN, GaScN and ZnMgO films: 7% off on 15 values (mark 10%); the changes are 37% off; 6 of 6 go the right way. This met our marks.", "The steepest slope of a uniform reversal's energy against its polarisation, in stress-free cells, against alloy films' coercive fields: 4.0 times as large on 9 values (mark 50%). This missed our marks. In clamped AlScN it's 6 times. Films switch by nuclei and moving walls.", "That slope's relative changes, against those of coercive fields: the changes are 39% off; 12 of 14 go the right way. This met our marks.", "Barriers have no measured values. Other dopants weren't checked, nor the effects of vacancies.", "VASP's r²SCAN+rVV10 differs by 1% on 6 barriers (of 228 meV per formula unit on average).", "In undoped crystals, on 24 barriers (of 409 meV per formula unit on average), the differences from the RPA are 3% for r²SCAN+rVV10, 4% for r²SCAN, 8% for PBEsol, 4% for LDA and 2% for HSE06.", "The free path is searched twice, the second time harder, and the lower sound one is kept. ", "Our DFT code warns that the Berry phases' mesh is coarse, but 2×2×4 k-points changed 7 polarisations by 0.2% at most.", "Another quasi-random arrangement of the dopants changed 12 uniform barriers by 4% on average, and 19 meV per formula unit at most."], "starting_state": {"r²SCAN+rVV10": {"a_A": 3.154, "c_A": 5.006, "c_over_a": 1.587, "mean_u": 0.3841, "least_and_most_buckling_of_a_column_A": [0.39, 0.65], "volume_per_cation_site_A3": 21.56, "by_element": {"Al": {"coordination": 4.0, "bond_A": 1.896, "bader_charge_e": 2.5}, "Ca": {"coordination": 4.0, "bond_A": 2.23, "bader_charge_e": 1.42}, "Hf": {"coordination": 4.0, "bond_A": 2.036, "bader_charge_e": 2.34}, "N": {"coordination": 3.9, "bond_A": 1.903, "bader_charge_e": -2.45}}}, "gap_eV": {"r²SCAN+rVV10": 4.05, "HSE06": 4.84}}, "uniform_reversal": {"by the layered hexagonal structure": {"motion": "Each buckled layer flattens, and buckles the other way.", "barrier_meV_per_formula_unit": {"r²SCAN+rVV10": 202.8, "r²SCAN": 211.8, "PBEsol": 168.2, "LDA": 166.2, "HSE06": 200.3}, "polarisation_uC_per_cm2": {"r²SCAN+rVV10": 128.6, "r²SCAN": 128.5, "PBEsol": 127.5, "LDA": 129.5}, "steepest_slope_as_a_field_there_and_back_MV_per_cm": {"r²SCAN+rVV10": [27.0, 26.8], "r²SCAN": [27.7, 27.5], "PBEsol": [23.0, 22.8], "LDA": [23.3, 23.0]}, "reversed_state's_energy_meV_per_formula_unit": {"r²SCAN+rVV10": 6.7, "r²SCAN": 6.6, "PBEsol": 6.3, "LDA": 6.5}, "r²SCAN+rVV10": {"anions'_mean_travel_against_the_cations_A": 1.16, "effective_charge_of_an_anion_over_that_travel_e": -2.98, "images": {"charge_switched_uC_per_cm2": [0.0, 8.2, 20.5, 38.8, 64.7, 100.2, 133.2, 160.3, 193.5, 218.9, 236.9, 248.9, 257.3], "energy_meV_per_formula_unit": [0.0, 15.0, 58.1, 120.3, 177.4, 199.6, 197.8, 202.8, 180.9, 124.0, 63.0, 21.6, 6.7], "largest_force_left_eV_per_A": 0.06}}, "top": {"r²SCAN+rVV10": {"a_A": 3.315, "c_A": 4.293, "c_over_a": 1.295, "mean_u": 0.5266, "least_and_most_buckling_of_a_column_A": [-0.13, -0.08], "volume_per_cation_site_A3": 20.43, "by_element": {"Al": {"coordination": 4.3, "bond_A": 1.936, "bader_charge_e": 2.52}, "Ca": {"coordination": 4.9, "bond_A": 2.214, "bader_charge_e": 1.38}, "Hf": {"coordination": 4.8, "bond_A": 2.079, "bader_charge_e": 2.36}, "N": {"coordination": 4.2, "bond_A": 1.945, "bader_charge_e": -2.46}}}, "gap_eV": {"r²SCAN+rVV10": 3.23, "HSE06": 4.05}}}}, "lowest_free_path_found": {"search": "PET-MAD relaxed 10 paths, towards 1 reversed state. The one that was kept, by its r²SCAN+rVV10 top, began as the route by the layered hexagonal structure, taken by single columns. It has 24 high summits in PET-MAD, of which r²SCAN+rVV10 refined 1.", "barrier_meV_per_formula_unit": {"r²SCAN+rVV10": 79.5, "r²SCAN": 76.3, "PBEsol": 77.7, "LDA": 80.5, "HSE06": 76.5}, "r²SCAN+rVV10": {"barrier_eV_per_cell": 3.82, "barrier_over_the_lowest_uniform_one": 0.39, "columns_at_the_top": {"under a fifth of the way": 15, "on their way": 1, "over four fifths of the way": 8}}, "top": {"r²SCAN+rVV10": {"a_A": 3.165, "c_A": 5.054, "c_over_a": 1.597, "mean_u": 0.4636, "least_and_most_buckling_of_a_column_A": [-0.65, 0.67], "volume_per_cation_site_A3": 21.92, "by_element": {"Al": {"coordination": 3.9, "bond_A": 1.891, "bader_charge_e": 2.5}, "Ca": {"coordination": 4.1, "bond_A": 2.25, "bader_charge_e": 1.43}, "Hf": {"coordination": 4.0, "bond_A": 2.038, "bader_charge_e": 2.35}, "N": {"coordination": 3.8, "bond_A": 1.897, "bader_charge_e": -2.45}}}, "gap_eV": {"r²SCAN+rVV10": 3.67, "HSE06": 4.49}}}, "changes": {"from": "AlN, stress-free", "the barrier to uniform reversal by the layered hexagonal structure, in meV per formula unit": {"r²SCAN+rVV10": -23.4, "r²SCAN": -23.0, "PBEsol": -26.3, "LDA": -27.9, "HSE06": -23.3, "methods_agree_on_the_sign": "yes"}, "the barrier on the lowest free path found, in meV per formula unit": {"r²SCAN+rVV10": -15.5, "r²SCAN": -15.1, "PBEsol": -14.8, "LDA": -15.5, "HSE06": -15.5, "methods_agree_on_the_sign": "yes"}, "the polarisation that reverses by the layered hexagonal structure, in μC/cm²": {"r²SCAN+rVV10": -6.4, "r²SCAN": -6.2, "PBEsol": -6.3, "LDA": -6.5, "methods_agree_on_the_sign": "yes"}}, "r²SCAN+rVV10_structure_at_the_top_by_the_layered_hexagonal_structure": {"cell_A": [[9.946, 0.0, 0.0], [0.0, 11.485, 0.0], [0.0, 0.0, 8.585]], "fractional_positions": {"Al": "0.9997 0.0013 0.9666; 0.1653 0.2495 0.9653; 0.9998 0.1676 0.2113; 0.1616 0.4160 0.2042; 0.9961 0.0016 0.4617; 0.1616 0.2521 0.4631; 0.0001 0.1667 0.7173; 0.1583 0.4159 0.7237; 0.9966 0.5000 0.9660; 0.1623 0.7525 0.9646; 0.0023 0.6659 0.2123; 0.1632 0.9168 0.2133; 0.9941 0.4995 0.4619; 0.1593 0.7505 0.4633; 0.0015 0.6638 0.7160; 0.1604 0.9163 0.7144; 0.3299 0.9998 0.9652; 0.5018 0.2420 0.9677; 0.3310 0.1690 0.2114; 0.5039 0.4118 0.2099; 0.5037 0.2470 0.4606; 0.3310 0.1655 0.7168; 0.3308 0.5018 0.9603; 0.4996 0.7526 0.9535; 0.3289 0.6714 0.2044; 0.4986 0.9195 0.2104; 0.5008 0.7533 0.4764; 0.3268 0.6729 0.7234; 0.5035 0.9198 0.7179; 0.6697 0.9986 0.9674; 0.8327 0.2479 0.9636; 0.6694 0.1641 0.2146; 0.8358 0.4107 0.2139; 0.6717 0.9977 0.4612; 0.8344 0.2471 0.4652; 0.6694 0.1593 0.7144; 0.8395 0.4144 0.7146; 0.6727 0.4993 0.9553; 0.8379 0.7536 0.9539; 0.8371 0.9197 0.2138; 0.6754 0.4973 0.4732; 0.8406 0.7548 0.4751; 0.6722 0.6697 0.7112; 0.8364 0.9205 0.7143", "Ca": "0.3317 0.0013 0.4666; 0.5040 0.4096 0.7218", "Hf": "0.3299 0.5006 0.4672; 0.6685 0.6683 0.2202", "N": "0.9994 0.0039 0.2237; 0.1632 0.2524 0.2240; 0.0003 0.1658 0.4792; 0.1514 0.4145 0.4785; 0.9986 0.0027 0.7321; 0.1641 0.2514 0.7316; 0.9989 0.1676 0.9765; 0.1642 0.4175 0.9774; 0.9979 0.5004 0.2238; 0.1647 0.7486 0.2239; 0.9993 0.6621 0.4791; 0.1417 0.9067 0.4773; 0.9983 0.4995 0.7317; 0.1619 0.7514 0.7317; 0.9973 0.6661 0.9764; 0.1614 0.9154 0.9795; 0.3317 0.0006 0.2090; 0.5019 0.2458 0.2222; 0.3312 0.1924 0.4782; 0.5118 0.4141 0.4617; 0.3287 0.9971 0.7414; 0.5030 0.2227 0.7346; 0.3298 0.1689 0.9793; 0.5019 0.4182 0.9891; 0.3295 0.5028 0.2212; 0.4894 0.7544 0.2304; 0.3308 0.6787 0.4808; 0.5223 0.9092 0.4832; 0.3120 0.5103 0.7312; 0.5007 0.7480 0.7263; 0.3332 0.6703 0.9745; 0.5025 0.9154 0.9737; 0.6682 0.9972 0.2229; 0.8350 0.2476 0.2295; 0.6692 0.1630 0.4733; 0.8359 0.4128 0.4761; 0.6726 0.9972 0.7333; 0.8323 0.2489 0.7263; 0.6713 0.1639 0.9828; 0.8340 0.4134 0.9798; 0.6721 0.4923 0.2295; 0.8458 0.7560 0.2338; 0.6697 0.6666 0.4801; 0.8350 0.9191 0.4767; 0.6911 0.5106 0.7273; 0.8376 0.7539 0.7220; 0.6696 0.6699 0.9725; 0.8357 0.9151 0.9792"}}, "run_times": ["one route's r²SCAN+rVV10 relaxations and elastic bands in our DFT code, with starts and steps from PET-MAD (96 atoms): 1,452 s on 8 vCPUs (Intel Xeon).", "a search for paths with PET-MAD, and its r²SCAN+rVV10 saddles in our DFT code, 2 runs (96 atoms): 3,918 to 6,288 s each on 16 vCPUs (Intel Xeon).", "r²SCAN+rVV10 single points in our DFT code, with a search for lower electronic states and Bader charges (96 atoms): 574 s on 8 vCPUs (AMD EPYC).", "the phases, bands and saddle relaxed again in r²SCAN, in our DFT code, with steps from PET-MAD (96 atoms): 372 s on 8 vCPUs (Intel Xeon).", "r²SCAN single points in our DFT code, with a search for lower electronic states (96 atoms): 299 s on 8 vCPUs (Intel Xeon).", "the phases, bands and saddle relaxed again in PBEsol, in our DFT code, with steps from PET-MAD (96 atoms): 794 s on 8 vCPUs (Intel Xeon).", "PBEsol single points in our DFT code, with a search for lower electronic states (96 atoms): 102 s on 8 vCPUs (Intel Xeon).", "the phases, bands and saddle relaxed again in LDA, in our DFT code, with steps from PET-MAD (96 atoms): 311 s on 8 vCPUs (Intel Xeon).", "LDA single points in our DFT code, with a search for lower electronic states (96 atoms): 88 s on 8 vCPUs (Intel Xeon).", "HSE06 single points in our DFT code, with a search for lower electronic states (96 atoms): 799 s on 16 vCPUs (Intel Xeon).", "r²SCAN+rVV10 single points in our DFT code, with a search for lower electronic states and Berry phases (96 atoms): 599 s on 8 vCPUs (AMD EPYC).", "r²SCAN single points in our DFT code, with a search for lower electronic states and Berry phases (96 atoms): 435 s on 8 vCPUs (Intel Xeon).", "PBEsol single points in our DFT code, with a search for lower electronic states and Berry phases (96 atoms): 117 s on 8 vCPUs (Intel Xeon).", "LDA single points in our DFT code, with a search for lower electronic states and Berry phases (96 atoms): 99 s on 8 vCPUs (Intel Xeon)."]}